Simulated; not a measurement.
{"formula": "La2PtCuSn4", "space_group": "Amm2", "property": "surface energy and work function", "of": {"face": "(1 0 0)", "terminations": ["LaCuSn2, with LaPtSn2 at 2.31 Å beneath it as cut", "LaPtSn2, with LaCuSn2 at 2.31 Å beneath it as cut"]}, "method": {"name": "r²SCAN on a slab", "program": "dft", "known_error": "In our r²SCAN tests, work functions were 0.2 eV too low on average and up to 0.7 (37 faces of 16 crystals), and five elements' mean surface energies within 21% of measurement; compounds' are untested."}, "notes": ["The surface stress is rough: in our test on one face of a metal, it went from 0.8 to 1.9 N/m with the mesh and the thickness.", "The cut breaks 13.9 La–Sn (3.46 to 3.63 Å), 7.0 Sn–Sn (2.82 to 3.24 Å), 4.6 La–Cu (3.47 Å), 4.6 La–Pt (3.53 Å), 2.3 Cu–Sn (2.68 Å) and 2.3 Pt–Sn (2.69 Å) bonds per nm², for the two new faces together.", "The slab's two sides differ, so its energy and stress are their means, and any pair of numbers is in the order of the terminations.", "The slab is bare and stoichiometric. A learned potential (PET-OMat) chose its cut and starting positions, from which r²SCAN relaxed it, with its middle held. A reconstruction may have been missed, and no other thickness was tried.", "The values leave out spin–orbit coupling."], "values": {"mean_surface_energy_J_per_m2": 0.77, "work_function_eV": [3.98, 3.96], "mean_tensile_surface_stress_averaged_over_directions_N_per_m": 1.7, "outer_atoms_move_out_from_slab_middle_A": [{"La": -0.21, "Cu": -0.18, "Sn": 0.16}, {"La": -0.23, "Pt": -0.33, "Sn": {"least": 0.09, "greatest": 0.26}}]}, "structure": {"cell": {"a": 4.63, "b": 4.544, "c": 18.945}, "sites": [["La", "2a", 0, 0, 0], ["La", "2b", 0.5, 0, 0.2159], ["Pt", "2a", 0, 0, 0.7898], ["Cu", "2b", 0.5, 0, 0.435], ["Sn", "2a", 0, 0, 0.3638], ["Sn", "2a", 0, 0, 0.6525], ["Sn", "2b", 0.5, 0, 0.5676], ["Sn", "2b", 0.5, 0, 0.8621]], "relaxed_in": "r²SCAN", "starting_structure": "a calculated one from the Open Quantum Materials Database", "slab": {"atoms": 24, "thickness_A": 13.9, "surface_cell": {"a": 4.54, "b": 9.74, "gamma": 103.5}}}, "ground_state": {"method": "r²SCAN", "program": "dft", "energy_above_hull_meV_per_atom": 9, "magnetic_order": "none"}, "run_times": {"this_property": ["The learned potential PET-OMat, first guess at the structure, which DFT may not use (8 atoms): 13 s on 4 vCPUs (AMD EPYC).", "The learned potential PET-OMat, screening and relaxations of candidate slabs, 3 runs (at most 112 atoms): from 39 s (1 face) to 4.9 min (14 faces) on 16 vCPUs (AMD EPYC), summing to 6.3 min.", "r²SCAN relaxation in a fixed cell, 5 runs (cell with vacuum): from 23 s (16 atoms, 64 k-points, 5 steps) to 4.0 min (64 atoms, 12 k-points, 6 steps) on 16 vCPUs, summing to 9.1 min.", "r²SCAN single point, 10 runs: from 23 s (16 atoms, 144 k-points, cell with vacuum) to 4.0 min (64 atoms, 30 k-points, cell with vacuum) on 16 vCPUs, summing to 17 min.", "Together these used 8.6 vCPU-hours.", "These runs were for 5 cuts of its faces together."]}}